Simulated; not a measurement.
{"formula": "Ag2OsCl4F2", "space_group": "C2/m", "property": "band gap", "method": {"name": "HSE06, without phonons or spin–orbit coupling", "program": "dft", "known_error": "In our one test on a magnet of a 4d or 5d metal HSE06's gap was about 2 eV wider than the measured one, and in 44 magnetic insulators of 3d metals it missed by 0.7 eV on average."}, "notes": ["Whether the gap is direct is judged in the zone of the magnetic cell, which is twice as large as the crystal's primitive cell and folds its bands.", "Spin–orbit coupling, which is left out, may change this gap.", "The remaining notes are on the crystal's structure and ground state.", "The magnetic orders were compared without spin–orbit coupling, which is strong on Os, and can change which is lowest.", "r²SCAN+rVV10 can choose the wrong magnetic order, or give one to a crystal that really has none."], "values": {"band_gap_eV": 2.48, "gap_type": "indirect", "least_direct_gap_eV": 2.58, "band_gap_with_spin_orbit_eV": null}, "structure": {"cell": {"a": 9.86, "b": 7.952, "c": 5.247, "beta": 97.7}, "sites": [["Ag", "4i", 0.3708, 0, 0.8581], ["Os", "2a", 0, 0, 0], ["Cl", "8j", 0.1357, 0.2012, 0.2361], ["F", "4i", 0.1228, 0, 0.7497]], "relaxed_in": "r²SCAN+rVV10", "starting_structure": "a calculated one from the Alexandria database"}, "ground_state": {"method": "r²SCAN+rVV10", "program": "dft", "energy_above_hull_meV_per_atom": 74, "band_gap_eV": 1.29, "band_gap_with_spin_orbit_eV": 1.06, "magnetic_order": "antiferromagnetic"}, "notes_on_the_results": {"notes": ["HSE06 with spin–orbit coupling isn't set up here for magnets. The change that the coupling makes in r²SCAN+rVV10 would leave a gap of 2.24 eV, but what it does to this partly filled shell there needn't hold in HSE06."]}, "run_times": {"this_property": ["HSE06 single point with band energies (18 atoms, 18 k-points, bands at 7 k-points, spin-polarised): 70 s on 16 vCPUs (Intel Xeon)."]}}